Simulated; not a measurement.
{"formula": "La6WO12", "space_group": "R-3", "property": "point defect", "of": {"defect": "La on W's site"}, "method": {"name": "DD-RSH-CAM supercell at one k-point, with the atoms held where r²SCAN left them after a search in PBEsol, and corrected for its size", "program": "VASP 6.6.1, with our DFT code for the band gap and the permittivities, and pydefect 0.10.1 for the correction", "known_error": "This sort of defect wasn't checked systematically, but donors' levels deeper than 0.1 eV were 0.4 eV from measured ones on average, and anion vacancies' 0.2 eV."}, "notes": ["Charges from +1 to −3 were calculated, in a supercell of 57 atoms whose images lie 9.9 Å apart. There, at one mean-value k-point, away from Γ, VASP relaxed 16 defect structures with PBEsol, and then, with r²SCAN, the best at each charge that the defect held. A relaxation stops, often at its first step in the second functional, once it is predicted to gain under 4 meV more in the first or 8 meV in the second, and that gain is counted. One that runs out of steps may have up to 50 meV left. The size correction (after Kumagai and Oba) uses a static permittivity of 20 to 29 by axis.", "Where La has a partly filled d or f shell, its levels are less sure, since its structures and spins come from semilocal functionals, and a hybrid too can misplace such a shell.", "Only the nearest neighbours are listed, so longer bonds may be left out.", "The remaining notes are on the crystal's structure and ground state.", "In a wide-gap oxide of Ti, V, Nb, Ta, Mo or W, the gap in r²SCAN is typically 0 to 15% below the measured edge of absorption, by our tests."], "caution": "Some of these results are doubtful; see the notes after them.", "structure": {"cell": {"a": 10.305, "c": 9.935}, "sites": [["La", "18f", 0.0477, 0.7916, 0.6487], ["W", "3a", 0, 0, 0], ["O", "18f", 0.0372, 0.8095, 0.4045], ["O", "18f", 0.04, 0.8649, 0.8937]], "relaxed_in": "r²SCAN", "starting_structure": "a calculated one from the Alexandria database"}, "values": {"host_band_gap_eV": 5.68, "stable_charges": null, "transition_levels": [{"charges": "0/-1", "above_valence_band_eV": null, "below_conduction_band_eV": null}, {"charges": "-1/-2", "above_valence_band_eV": null, "below_conduction_band_eV": null}, {"charges": "-2/-3", "above_valence_band_eV": 1.66, "below_conduction_band_eV": 4.02}]}, "ground_state": {"method": "r²SCAN", "program": "our DFT code", "energy_above_hull_meV_per_atom": 0, "magnetic_order": "none"}, "notes_on_the_results": {"notes": ["VASP then ran DD-RSH-CAM on three of the defect's structures and on the perfect cell, with the atoms held. Those are the states that were stable in r²SCAN or might become so, with any other spin that lay lowest in PBEsol but that neither of the two could hold, and the hybrid hasn't tested any other charge. The valence-band top is the perfect cell's highest level, moved by r²SCAN's step from its k-point to the true top, and the gap of 5.7 eV is DD-RSH-CAM's by our DFT code. These values leave out spin–orbit coupling, which narrows the ground state's gap by 0.10 eV. DD-RSH-CAM's share of exact exchange falls from 100% at short range to 23% at long range, which is the inverse of the crystal's electronic permittivity, and is half way between at 0.3 Å. Where a band edge is made of d levels whose shell isn't full, DD-RSH-CAM's gap can be far too wide: by 1 to 3 eV in the monoxides from MnO to NiO (Liu et al., 2020, J. Phys.: Condens. Matter 32, 015502). In our tests it is 0.7 eV too wide in TiO₂, whose shell is empty, and in LiCoO₂, whose cobalt has no moment, it is 6.5 eV where HSE06 gives 4.2.", "As the Fermi level rises through the gap, the defect's charge seems to go from 0 to −1, then −2, then −3. (0/−1) isn't settled: at a charge of 0, a further hole may well be held like the one before it, but this method can't show by how much. (−1/−2) isn't settled: at a charge of −1, a further hole may well be held like the one before it, but this method can't show by how much. (−2/−3) lies 1.66 eV above the valence-band top and 4.02 eV below the conduction-band bottom. It isn't known whether the defect can turn positive.", "Counting from the valence-band top, the study from r²SCAN's energies, in HSE06's gap of 4.6 eV, has (0/−1) not settled; (−1/−2) not settled; (−2/−3) at 1.09 eV. That puts (−2/−3) 3.48 eV below HSE06's conduction-band bottom. That study's energy at a charge of −2 isn't plain r²SCAN's, whose self-interaction tends to spread a carrier. The trapped hole's energy is taken from its orbital, as calculated in the same structure without that carrier. Not all of that study's levels are settled.", "At a charge of −3, it has 6 O at 2.39 Å, where W had 6 O at 1.95 Å. At a charge of −2, with one unpaired electron and 88% of the atoms' spin on two O, it has 6 O at 2.27 to 2.39 Å, where W had 6 O at 1.95 Å.", "At a charge of −2, DD-RSH-CAM leaves a force of 1.1 eV/Å, net of any in the perfect cell, on an atom, so that state might gain up to some tenths of an eV by relaxing. With self-interaction taken out, the study in r²SCAN traps a hole 1.09 eV from the valence-band top, at a charge of −2. Methods can differ by half an eV or more on such a carrier, even on one structure."]}, "run_times": {"this_property": ["Our DFT code, r²SCAN DFPT permittivity and Born charges with their ground state (19 atoms, 54 k-points, further k-points of its own for the field's response): 17 s on 16 vCPUs (AMD EPYC).", "Our DFT code, RPA@r²SCAN dielectric matrix at one q-point with its ground state (19 atoms, 4 k-points, 1,271 empty bands, 150 eV screening cutoff): 29 s on 16 vCPUs (AMD EPYC).", "Our DFT code, DD-RSH-CAM single point (19 atoms, 3×3×3 k-mesh): 50 s on 16 vCPUs (AMD EPYC).", "Our DFT code, DD-RSH-CAM's screened stand-in single point with band energies (19 atoms, 3×3×3 k-mesh, bands at 3 k-points): 96 s on 16 vCPUs (AMD EPYC).", "Our DFT code, r²SCAN single point (19 atoms, 54 k-points): 10 s on 4 vCPUs (AMD EPYC).", "Our DFT code, HSE06 single point with band energies (19 atoms, 3×3×3 k-mesh, bands at 3 k-points): 98 s on 16 vCPUs (AMD EPYC).", "Our DFT code, r²SCAN single point with band energies (19 atoms, 81 k-points, bands at 4 k-points): 17 s on 4 vCPUs (AMD EPYC).", "Our DFT code, r²SCAN DFPT Γ-point phonons, permittivity and Born charges with their ground state (19 atoms, 54 k-points, further k-points of its own for the field's response): 55 s on 16 vCPUs (AMD EPYC).", "pydefect, finite-size charge corrections, 28 runs: 2 to 4 s each on 4 vCPUs, summing to 75 s.", "Its runs, timed or not, include those on the perfect crystal, and the semilocal search for the defect's structures."]}}